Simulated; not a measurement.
{"formula": "SrBiTeO6", "space_group": "P-31c", "property": "lattice thermal conductivity", "of": {"temperature_K": 300}, "method": {"name": "harmonic phonons by finite displacements in r²SCAN", "program": "Our DFT code for the forces and phonopy 4.13 for the interpolation, with our own scripts for the force constants and sums", "known_error": "In our tests of r²SCAN, 11 of 136 crystals with a measured structure had an imaginary mode, and in 7 crystals whose lowest mode was at 20i to 73i cm⁻¹, VASP's lay within 9 cm⁻¹ of it."}, "notes": ["The electrons are smeared by 0.15 eV, which weakens any anomaly that comes from the Fermi surface.", "The k-points can move a metal's low modes far: in our tests a denser mesh raised one by half in one metal, and made a large imaginary one real in another.", "The spectrum is that of this magnetic state, and weak moments that the real metal lacks could hide an instability.", "The vibrations are calculated without spin–orbit coupling, which can shift them with such heavy atoms.", "The remaining notes are on the crystal's structure and ground state.", "Without a U, r²SCAN can turn an insulating oxide or halide with moments into a metal.", "r²SCAN can give a metal moments that are too large, or that the real one lacks, and can choose the wrong order.", "By the formula's charges, its Bi or Te has a partly filled s shell, so in the real crystal those ions may split into two valences, and have no moments. In our tests the lowest forms of BaBiO₃, SrBiO₃ and BiO₂ had two Bi sites and no moments."], "caution": "Some of these results are doubtful; see the notes after them.", "structure": {"cell": {"a": 5.583, "c": 10.432}, "sites": [["Sr", "2b", 0, 0, 0], ["Bi", "2c", "1/3", "2/3", 0.25], ["Te", "2d", "2/3", "1/3", 0.25], ["O", "12i", 0.0405, 0.3911, 0.6432]], "relaxed_in": "r²SCAN", "starting_structure": "a calculated one from the Alexandria database"}, "values": {"conductivity_W_per_m_K": null}, "ground_state": {"method": "r²SCAN", "program": "our DFT code", "energy_above_hull_meV_per_atom": 68, "magnetic_order": "ferromagnetic", "kind_of_order_is_decided_in_this_method": false}, "notes_on_the_results": {"notes": ["No conductivity was calculated, since the Boltzmann equation needs every phonon to be real.", "The imaginary modes weren't calculated again with more k-points, although too few can make one where the bands are steep.", "There are imaginary modes at 2 of the 4 wavevectors that were calculated. The lowest calculated mode is 75i cm⁻¹ at M. It has 80% of its kinetic energy on O and 14% on Te, and moves the atoms mostly perpendicular to c. O moves furthest. So in r²SCAN the crystal would distort at 0 K, but that functional can invent such a mode in a magnetic metal. In our test it gave a stable ferromagnet (hcp Co) a mode of about 250i cm⁻¹ in two codes, where PBEsol has a real one at 266 cm⁻¹. The interpolation between the waves goes down to 95i cm⁻¹, which may be its own error.", "The remaining notes are on the crystal's structure and ground state.", "The magnetic order is undecided, since a rougher run with opposed spins, which are slight within the atomic spheres, ended near or below parallel spins and wasn't followed up."]}, "run_times": {"this_property": ["Our DFT code, r²SCAN single point, 48 runs (spin-polarised): from 20 s (18 atoms, 192 k-points) to 2.2 min (36 atoms, 96 k-points) on 16 vCPUs (AMD EPYC), summing to 69 min.", "phonopy, phonon spectrum and thermal properties from given force constants (18 atoms): 3 s on 4 vCPUs (AMD EPYC).", "phonopy, phonon density of states from given force constants (18 atoms): 3 s on 4 vCPUs (AMD EPYC).", "Together these used 18 vCPU-hours."]}}